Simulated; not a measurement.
{"film": "amorphous TiSi₂O₆", "gas": "CH₄", "method": "Plane-wave PAW DFT in VASP 6.6.1, at Γ, in fixed periodic cells with one neutral molecule or atom of the gas. The learned potential PET-MAD-S 1.6, with D3, proposed the sites and paths, and chose the optimiser's steps. Any structure here was then relaxed on r²SCAN+rVV10's own forces, with a cutoff of 400 eV and VASP's standard PAW datasets for most non-metals. Those settings also gave the vibrations, and leave multiple bonds such as N₂'s about 1% too long. Energies are single points at those structures, with more accurate datasets and a cutoff of 600 eV, in r²SCAN+rVV10, rev-vdW-DF2, PBE0-D3(BJ) and r²SCAN. The last lacks long-range dispersion, and any of them may prefer another site or path than the first's. Spin is assumed to be absent. Energies have no zero-point or thermal term, unless they say so.", "cells": "The film is modelled by 5 periodic cells, with no surface, which were chosen from 8 for a low energy and a wide gap. They were quenched from the melt, with springs to keep hot anions from pairing: 3 by the learned potential NEP89, under 1 GPa, at a median of about 10 K/ps and 2 by the learned potential PET-MAD-S 1.6 at a median of about 300 K/ps. The learned potential PET-MAD-S 1.6 then annealed each briefly and kept whichever of 210 or more local disturbances lowered it, and r²SCAN+rVV10 relaxed it to zero stress. This case tried 5 of them, with their atoms relaxed again in VASP.", "check_against_measurements": "This case has no verdict of its own. r²SCAN+rVV10's medians, with zero-point energy, were compared with measurements by marks that were set beforehand. For He, Ne, H₂, O₂, Ar and N₂ in plain, melt-quenched amorphous SiO₂ they're 0.07 eV from silica glass's heats of solution on average, and five bind too strongly. That passes the mark of 0.1 eV, but is 64% of their mean size, so it shows little more than that they're small. SiO₂ of ordinary density that was built by bond switching does the same.", "known_errors": "These are in r²SCAN+rVV10, with percentages of the values' mean size. A case's cells scatter by 0.12 eV (33%) on average, as a standard deviation, so a median of five is itself rough. In cells of 22 films, nearly all of light elements, eight k-points, relaxing at the final settings, or single points in a second code (our DFT code) each moved the value by at most 0.006 eV (under 2%) on average, as did eight copies of the cell with one molecule, in the learned potential. A harder search from another seed found a site more than 0.05 eV lower in 1 of 30 cells, by 0.38 eV (57% of that one).", "film_alone": {"atoms_in_a_cell": {"O": 72, "Si": 24, "Ti": 12}, "density_g_per_cm3": 2.49, "median_gap_at_Γ_eV": {"r²SCAN+rVV10": 3.71, "rev-vdW-DF2": 3.31, "PBE0-D3(BJ)": 5.78, "r²SCAN": 3.71}}, "definitions": "A cell's energy of solution is that of moving one molecule or atom from the vacuum to the lowest site found in that cell, and is negative where it binds. The gas has to stay whole, with no new covalent bond, though it may bind to a metal's ion, and H₂O, NH₃, HF and H₂ to any cation. The potential relaxed it from dozens of starts in each cell, and r²SCAN+rVV10 from the lowest few of those. A real film also has rare sites that cells so small lack, which could hold the first of a gas more tightly. The gas's vibrations are harmonic, with the film held. One whose force constant is negative or under 0.05 eV/Å² is listed as soft, and is raised to that wherever it's used. The film's strain energy is that of its atoms as they stand, with the gas taken away, minus the relaxed film's. Two of the film's atoms count as bonded up to 0.33 Å beyond their covalent radii's sum, but not a metal to a metal, Si or Ge, nor two cations that only share an edge. A bond is listed as broken or made only if their distance also changes by more than 0.5 Å.", "cells_with_a_value": 5, "free_gas_in_r²SCAN+rVV10": {"bonds_Å": [1.09, 1.09, 1.09, 1.09], "wavenumbers_per_cm": [1320, 1320, 1320, 1560, 1560, 3020, 3140, 3140, 3150]}, "median_energy_of_solution_eV": {"r²SCAN+rVV10": -0.33, "rev-vdW-DF2": -0.27, "PBE0-D3(BJ)": -0.33, "r²SCAN": -0.05}, "methods_with_dispersion_agree": {"on_the_sign": true, "spread_eV": 0.06, "as_a_percent_of_r²SCAN+rVV10's": 18}, "r²SCAN+rVV10's_median_with_the_gas's_zero-point_energy_eV": -0.27, "by_cell": {"cell 1": {"energy_above_the_free_gas_eV": {"r²SCAN+rVV10": -0.33, "rev-vdW-DF2": -0.27, "PBE0-D3(BJ)": -0.33, "r²SCAN": -0.05}, "r²SCAN+rVV10": {"zero-point_energy_above_the_free_gas's_eV": 0.06, "gas's_wavenumbers_per_cm": [90, 120, 140, 190, 220, 250, 1310, 1320, 1320, 1540, 1550, 3010, 3130, 3140, 3150], "gas's_bonds_Å": [1.09, 1.091, 1.092, 1.093], "nearest_contacts_Å": "H···O 2.56, H···O 2.57, H···O 2.62, H···O 2.63, H···O 2.76, H···O 2.77", "gas's_Bader_charge": -0.01, "from_its_centre_to_the_untouched_film's_nearest_atom_Å": 3.04, "film's_largest_move_Å": "O 0.08", "film's_strain_energy_eV": 0.02, "film's_bonds_changed": "none", "gas's_atoms_from_its_centre_Å": "C 0.00 0.00 0.00; H -0.13 -0.65 0.87; H 0.90 0.60 0.15; H -0.87 0.65 -0.11; H 0.12 -0.61 -0.90", "film's_atoms_within_4_Å_of_that_centre": "O 2.27 -2.00 0.62; O 1.01 2.58 -1.57; O -1.97 -2.43 -0.98; O -0.27 2.12 2.64; O -1.80 -2.43 1.67; O 2.19 2.20 1.67; O -2.04 0.17 2.88; O 1.81 0.52 -3.07; Si -1.52 -3.27 0.32; O 0.07 -3.64 0.24; O -3.06 2.05 0.26; Si 0.88 3.08 2.04; Si 0.12 3.74 -0.90; O 0.35 3.78 0.70; Si -0.89 1.01 3.62; Si 1.60 -3.46 0.79; Si 2.16 2.02 -2.55; Ti -2.97 -1.20 2.28; O -1.44 3.48 -1.22"}}, "cell 2": {"energy_above_the_free_gas_eV": {"r²SCAN+rVV10": -0.31, "rev-vdW-DF2": -0.24, "PBE0-D3(BJ)": -0.33, "r²SCAN": -0.05}, "r²SCAN+rVV10": {"zero-point_energy_above_the_free_gas's_eV": 0.05, "gas's_wavenumbers_per_cm": ["soft", "soft", 110, 180, 180, 240, 1310, 1310, 1320, 1540, 1550, 3000, 3120, 3140, 3150], "gas's_bonds_Å": [1.09, 1.091, 1.092, 1.094], "nearest_contacts_Å": "H···O 2.42, H···O 2.54, H···O 2.71, H···O 2.81, H···O 2.86, H···O 2.90", "gas's_Bader_charge": 0.0, "from_its_centre_to_the_untouched_film's_nearest_atom_Å": 3.01, "film's_largest_move_Å": "O 0.09", "film's_strain_energy_eV": 0.02, "film's_bonds_changed": "none", "gas's_atoms_from_its_centre_Å": "C 0.00 0.00 0.00; H 0.99 -0.45 -0.01; H -0.66 -0.55 -0.68; H 0.07 1.03 -0.34; H -0.39 -0.02 1.02", "film's_atoms_within_4_Å_of_that_centre": "O 1.10 -0.04 -2.88; O 0.44 -0.10 3.29; O 1.06 -2.60 1.80; O -0.42 2.24 -2.52; O -2.54 2.07 0.97; O -2.83 -1.01 1.67; Ti -3.42 0.49 0.86; O -3.50 0.00 -0.87; Si 0.11 1.06 -3.53; Ti 0.00 -3.67 0.77; O 0.27 -3.69 -1.03; O 3.03 -1.61 -1.93; Ti 0.75 -1.90 3.43"}}, "cell 3": {"energy_above_the_free_gas_eV": {"r²SCAN+rVV10": 0.0, "rev-vdW-DF2": 0.11, "PBE0-D3(BJ)": 0.01, "r²SCAN": 0.31}, "r²SCAN+rVV10": {"zero-point_energy_above_the_free_gas's_eV": 0.1, "gas's_wavenumbers_per_cm": [110, 180, 230, 270, 300, 360, 1300, 1320, 1350, 1540, 1560, 3040, 3150, 3170, 3190], "gas's_bonds_Å": [1.087, 1.087, 1.089, 1.091], "nearest_contacts_Å": "H···O 2.48, H···O 2.48, H···O 2.51, H···O 2.54, H···O 2.55, H···O 2.57", "gas's_Bader_charge": 0.01, "from_its_centre_to_the_untouched_film's_nearest_atom_Å": 2.75, "film's_largest_move_Å": "Ti 0.76", "film's_strain_energy_eV": 0.1, "film's_bonds_changed": {"broken": {"Ti–O": 1}, "made": {"Ti–O": 1}}, "gas's_atoms_from_its_centre_Å": "C 0.00 0.00 0.00; H -0.51 0.96 -0.11; H 0.08 -0.27 1.05; H 1.01 0.09 -0.39; H -0.55 -0.76 -0.54", "film's_atoms_within_4_Å_of_that_centre": "O 0.43 -0.56 -2.84; O -1.77 0.94 2.19; O 0.57 2.18 2.01; O 1.39 -2.46 -1.25; O 2.46 2.09 0.32; Si -2.82 -0.20 1.73; Si 1.75 -1.41 -2.45; O -3.32 0.11 0.23; O -1.29 -3.09 -0.12; O 0.20 3.41 -0.26; Si 1.30 3.04 0.88; O 2.98 -1.62 0.74; O -2.39 -1.78 1.85; O -0.04 -2.75 2.23; O 2.96 -0.47 -1.92; Si -0.84 2.14 2.77; Si -1.47 -3.09 1.50; O -0.64 1.76 -3.34; Ti -0.04 -3.67 -1.27; Ti -3.55 0.61 -1.50; Si 0.49 0.73 -3.83"}}, "cell 4": {"energy_above_the_free_gas_eV": {"r²SCAN+rVV10": -0.34, "rev-vdW-DF2": -0.31, "PBE0-D3(BJ)": -0.36, "r²SCAN": -0.07}, "r²SCAN+rVV10": {"zero-point_energy_above_the_free_gas's_eV": 0.04, "gas's_wavenumbers_per_cm": ["soft", 90, 120, 150, 170, 180, 1310, 1310, 1320, 1540, 1550, 3010, 3120, 3140, 3150], "gas's_bonds_Å": [1.09, 1.091, 1.092, 1.093], "nearest_contacts_Å": "H···O 2.45, H···O 2.61, H···O 2.75, H···O 2.82, H···O 2.85, H···O 2.91", "gas's_Bader_charge": 0.0, "from_its_centre_to_the_untouched_film's_nearest_atom_Å": 3.24, "film's_largest_move_Å": "O 0.06", "film's_strain_energy_eV": 0.0, "film's_bonds_changed": "none", "gas's_atoms_from_its_centre_Å": "C 0.00 0.00 0.00; H -0.80 0.16 -0.73; H -0.34 0.31 0.99; H 0.87 0.59 -0.29; H 0.26 -1.06 0.01", "film's_atoms_within_4_Å_of_that_centre": "O -0.29 3.13 -0.84; O -2.48 -2.06 0.83; O 0.88 -2.79 -1.61; O -1.54 2.53 1.65; O 2.29 -0.07 2.53; O 2.48 2.23 1.23; O 0.63 0.69 -3.44; O -0.33 -2.91 2.06; O 2.69 -0.67 -2.39; O 3.62 -0.73 0.35; O 2.22 -2.55 1.56; Si -1.83 -2.38 2.28; Si -1.19 3.56 0.45; Si 3.13 -1.25 1.82; O -1.78 -1.05 3.23; Si 2.47 1.53 2.70"}}, "cell 5": {"energy_above_the_free_gas_eV": {"r²SCAN+rVV10": -0.39, "rev-vdW-DF2": -0.33, "PBE0-D3(BJ)": -0.39, "r²SCAN": -0.12}, "r²SCAN+rVV10": {"zero-point_energy_above_the_free_gas's_eV": 0.04, "gas's_wavenumbers_per_cm": [70, 100, 110, 150, 160, 220, 1300, 1310, 1320, 1530, 1540, 3000, 3100, 3130, 3140], "gas's_bonds_Å": [1.092, 1.092, 1.092, 1.095], "nearest_contacts_Å": "H···O 2.72, H···O 2.78, H···O 2.89, H···O 2.91, H···O 2.95, H···O 3.05", "gas's_Bader_charge": 0.0, "from_its_centre_to_the_untouched_film's_nearest_atom_Å": 3.2, "film's_largest_move_Å": "O 0.08", "film's_strain_energy_eV": 0.01, "film's_bonds_changed": "none", "gas's_atoms_from_its_centre_Å": "C 0.00 0.00 0.00; H -0.95 -0.50 0.18; H 0.81 -0.72 0.12; H 0.13 0.82 0.72; H 0.00 0.40 -1.01", "film's_atoms_within_4_Å_of_that_centre": "O 2.20 2.10 -1.21; O -2.45 2.23 -0.15; O -0.22 -2.93 1.79; O -0.97 -0.71 3.25; O -0.19 3.30 -1.10; O -0.34 -3.37 -0.95; O 1.92 -2.50 -1.86; Si -1.38 3.43 -0.02; O -3.20 -1.41 1.41; O 3.12 -0.21 -2.17; O 2.06 0.44 3.18; Si 3.46 1.08 -1.27; O 3.84 0.64 0.23; Si -0.77 -3.80 0.51; Si 1.43 3.50 -1.03; Ti 0.29 -2.80 -2.73; Ti -2.74 -0.45 2.85; O -3.23 -2.03 -1.16"}}}, "notes_on_the_results": {"doubts": ["At cell 3's lowest site, the film has settled 0.09 eV below its first form, even with the gas taken out, so that energy counts from the settled film."]}, "run_times": ["r²SCAN+rVV10 relaxation and vibrations of the free gas, in VASP (5 atoms): 632 s on 16 vCPUs (Intel Xeon).", "single points in r²SCAN+rVV10, then rev-vdW-DF2, then r²SCAN, then PBE0-D3(BJ), in VASP, 17 runs (5 to 113 atoms): 166 to 4,958 s each on 16 vCPUs (AMD EPYC, Intel Xeon).", "r²SCAN+rVV10 relaxation of the film alone, in VASP, 11 runs (108 atoms): 319 to 1,800 s each on 16 vCPUs (AMD EPYC, Intel Xeon).", "the search for sites and paths with the learned potential PET-MAD-S 1.6, 5 runs (113 atoms): 4,161 to 8,177 s each on 16 vCPUs (AMD EPYC).", "r²SCAN+rVV10 relaxation of the gas at a site, in VASP, 13 runs (113 atoms): 257 to 1,308 s each on 16 vCPUs (AMD EPYC, Intel Xeon).", "r²SCAN+rVV10 search for the saddle at a top, in VASP, 34 runs (113 atoms): 559 to 3,211 s each on 16 vCPUs (AMD EPYC, Intel Xeon).", "r²SCAN+rVV10 relaxations from both sides of the highest top, in VASP, 5 runs (113 atoms): 2,352 to 4,162 s each on 16 vCPUs (AMD EPYC, Intel Xeon).", "single points in r²SCAN+rVV10, in VASP, 10 runs (108 atoms): 392 to 1,241 s each on 16 vCPUs (AMD EPYC, Intel Xeon).", "r²SCAN+rVV10 vibrations of the gas in the held film, in VASP, 10 runs (113 atoms): 1,637 to 3,414 s each on 16 vCPUs (AMD EPYC, Intel Xeon)."]}